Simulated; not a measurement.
{"material": "amorphous Si₈₇B₁₃ oxynitride with 79% N", "family": "silicate glasses and oxynitrides", "design": {"base": "Si", "second": "B", "second_percent": 13, "third": null, "third_percent": 0, "fourth": null, "fourth_percent": 0, "nitrogen": 79}, "nominal_atomic_percent": {"B": 5.45, "N": 45.91, "O": 12.2, "Si": 36.45}, "method": "One cell of this glass, which learned potentials quenched from the melt and DFT then relaxed. One cell's values scatter about the glass's. Springs kept the hot anions from pairing. So fast a quench leaves more disorder than a real glass has, and the composition may really crystallise or unmix. VASP then calculated the cells in r²SCAN+rVV10 at one k-point, without spin. A cell counts as relaxed if no force is over 0.15 eV/Å. A learned potential proposes how the ions follow a strain or a field, and directions in which it slides are pinned. That can leave one cell's modulus a fifth too high. The moduli are Voigt's averages, an upper bound. Neighbours are counted within 1.32 times the cation's usual distance to its three nearest anions, and their means are over the cations. The mean bond length averages each kind of bond's median. The formation energy is from the elements' crystals and molecules, whose runs had their own cutoff and k-meshes, with no correction. The electrons' responses are plain r²SCAN's. The spectrum is of independent electrons on a finer mesh, with the empty bands raised by HSE06's shift. Tauc's line is fitted where α is 30,000 to 200,000 per cm, and no gap is given where it ends well below the cells' lowest transitions. The index is at 633 nm, from ε∞ in a finite field, with that spectrum's dispersion.", "check_against_measurements": {"summary": "Against measurements on dense films and bulk glasses of oxides and oxynitrides, this method's mean error, and its root-mean-square error in a change, were: density 1% low and 5% (45 cases); Young's modulus 18% low and 21% (29 cases); index 1% high and 3% (34 cases); dielectric constant κ 3% low and 37% (76 cases); Tauc gap 13% low and 23% (31 cases, and 1 with no value). Over amorphous materials of all sorts, they were 1% high and 2% for 50 bond lengths, and 1% high and 13% for 53 coordination numbers. No formation energy or thermal conductivity was compared.", "properties": {"density": {"bar": "met", "least_change_taken_as_resolved": "12%"}, "Young's modulus": {"bar": "missed, with an error in a change of 21% (23% among films), against a bar of 11% and 64% for predicting no change", "least_change_taken_as_resolved": "26%"}, "refractive index": {"bar": "missed, with an error in a change of 4.1% among films, against a bar of 3.5% and 19% for predicting no change", "least_change_taken_as_resolved": "7%"}, "dielectric constant κ": {"bar": "missed, with an error in a change of 37% (45% among films), against a bar of 15% and 90% for predicting no change", "least_change_taken_as_resolved": "57%"}, "Tauc gap": {"bar": "missed, with an error in a change of 23%, against a bar of 9% and 39% for predicting no change", "least_change_taken_as_resolved": "26%"}, "mean bond length": {"bar": "missed, with an error in a change of 2.7% among films, against a bar of 2% and 22% for predicting no change", "least_change_taken_as_resolved": "4%"}, "mean coordination number": {"bar": "missed, with an error in a change of 13% (15% among films), against a bar of 10% and 69% for predicting no change", "least_change_taken_as_resolved": "17%"}}}, "atoms_in_the_cell": {"B": 5, "N": 45, "O": 12, "Si": 36}, "density_g_per_cm3": 2.88, "youngs_modulus_gpa": 223.409, "mean_coordination": 3.927, "mean_bond_length_angstrom": 1.695, "formation_energy_ev_per_atom": -1.37, "static_dielectric_constant": 7.362, "refractive_index": 1.937, "tauc_gap_ev": 4.389, "bulk_modulus_gpa": 144.606, "shear_modulus_gpa": 89.903, "electronic_dielectric_constant": 3.65, "hse06_gap_between_levels_at_gamma_ev": 3.769, "failures": [], "structure_from_the_learned_potential": {"cubic_cell_side_angstrom": 10.298, "positions_angstrom": {"B": [[7.922, 8.577, 5.498], [9.521, 2.482, 9.432], [2.409, 5.734, 5.638], [8.243, 1.759, 7.444], [7.713, 9.669, 7.614]], "N": [[1.877, 1.738, 1.143], [8.651, 8.39, 2.252], [0.602, 8.234, 3.489], [6.324, 3.984, 9.851], [0.314, 6.553, 8.975], [4.047, 5.839, 5.214], [5.085, 0.761, 5.671], [4.017, 2.894, 0.387], [9.758, 5.583, 1.098], [6.191, 8.996, 1.059], [8.764, 7.492, 5.183], [7.695, 9.688, 4.609], [9.471, 5.278, 6.36], [0.452, 3.269, 2.671], [9.562, 3.88, 9.024], [8.027, 3.108, 7.039], [4.343, 0.792, 2.131], [7.272, 8.526, 6.841], [7.237, 2.22, 4.62], [3.359, 7.719, 3.407], [1.813, 4.491, 4.914], [0.15, 9.07, 0.321], [4.65, 1.788, 8.271], [1.566, 6.992, 5.366], [6.872, 5.101, 5.206], [2.545, 7.521, 8.897], [5.753, 3.285, 2.301], [8.101, 3.583, 2.075], [6.105, 0.961, 10.247], [5.406, 3.513, 6.356], [7.605, 0.636, 6.923], [2.363, 5.107, 7.143], [9.698, 1.598, 0.223], [7.007, 6.108, 1.521], [7.184, 0.793, 2.463], [9.913, 0.371, 2.632], [2.301, 5.277, 2.303], [4.309, 7.187, 0.891], [9.247, 5.749, 3.567], [1.878, 4.61, 9.94], [3.329, 9.936, 10.027], [5.371, 8.559, 8.819], [8.026, 9.593, 9.053], [5.746, 6.046, 7.572], [4.762, 8.269, 5.92]], "O": [[9.234, 1.546, 8.381], [3.219, 2.936, 3.242], [2.956, 2.395, 6.25], [1.708, 7.159, 1.041], [0.496, 2.953, 6.81], [3.189, 10.099, 7.365], [7.941, 6.047, 9.202], [5.823, 7.407, 3.379], [0.295, 9.488, 8.321], [2.004, 9.596, 2.096], [2.155, 1.933, 8.878], [2.651, 9.686, 4.957]], "Si": [[3.934, 9.789, 5.946], [4.508, 2.135, 6.605], [9.449, 5.489, 9.593], [1.895, 3.622, 6.356], [1.984, 3.973, 3.35], [2.382, 2.904, 10.188], [7.128, 2.423, 2.936], [0.02, 7.072, 4.574], [4.59, 7.283, 4.475], [1.909, 5.871, 8.582], [2.072, 8.309, 4.323], [0.873, 8.22, 9.266], [1.287, 5.567, 0.954], [5.302, 5.171, 6.075], [5.865, 0.306, 1.538], [9.543, 3.908, 7.226], [8.395, 5.833, 5.271], [9.512, 4.379, 2.485], [8.36, 9.915, 2.991], [3.289, 0.735, 8.668], [6.636, 5.242, 8.762], [5.779, 7.851, 7.301], [6.818, 0.676, 5.362], [9.624, 10.225, 9.547], [6.48, 9.593, 9.747], [3.869, 8.247, 9.732], [0.253, 1.719, 1.752], [6.998, 3.462, 5.733], [3.022, 6.86, 2.01], [6.723, 4.368, 1.325], [8.557, 6.753, 2.151], [4.239, 2.529, 2.072], [0.347, 9.164, 2.053], [2.885, 0.326, 1.268], [5.349, 2.407, 9.692], [5.836, 7.447, 1.709]]}}, "structure_relaxed_by_dft": {"cubic_cell_side_angstrom": 10.286, "positions_angstrom": {"B": [[7.906, 8.561, 5.486], [9.513, 2.484, 9.431], [2.397, 5.731, 5.633], [8.255, 1.734, 7.43], [7.71, 9.637, 7.601]], "N": [[1.879, 1.746, 1.152], [8.673, 8.381, 2.226], [0.61, 8.239, 3.474], [6.318, 3.972, 9.853], [0.312, 6.549, 8.968], [4.047, 5.807, 5.176], [5.092, 0.757, 5.663], [4.015, 2.882, 0.382], [9.726, 5.581, 1.091], [6.184, 8.982, 1.072], [8.756, 7.486, 5.176], [7.687, 9.67, 4.592], [9.473, 5.268, 6.377], [0.455, 3.269, 2.678], [9.551, 3.879, 9.022], [8.036, 3.08, 7.04], [4.332, 0.787, 2.137], [7.257, 8.5, 6.831], [7.247, 2.223, 4.622], [3.357, 7.727, 3.397], [1.801, 4.486, 4.918], [0.16, 9.087, 0.293], [4.641, 1.785, 8.262], [1.563, 6.989, 5.352], [6.876, 5.104, 5.223], [2.535, 7.518, 8.888], [5.749, 3.265, 2.291], [8.095, 3.588, 2.085], [6.098, 0.947, 10.241], [5.415, 3.503, 6.356], [7.623, 0.614, 6.904], [2.372, 5.101, 7.146], [9.685, 1.611, 0.234], [6.994, 6.1, 1.517], [7.18, 0.794, 2.464], [9.899, 0.371, 2.62], [2.27, 5.287, 2.306], [4.293, 7.175, 0.881], [9.256, 5.75, 3.57], [1.864, 4.602, 9.934], [3.319, 9.931, 10.016], [5.358, 8.547, 8.815], [8.014, 9.566, 9.038], [5.695, 6.043, 7.573], [4.742, 8.252, 5.909]], "O": [[9.245, 1.522, 8.38], [3.219, 2.954, 3.242], [2.962, 2.393, 6.234], [1.681, 7.17, 1.048], [0.51, 2.938, 6.819], [3.194, 10.083, 7.354], [7.919, 6.046, 9.174], [5.818, 7.382, 3.377], [0.297, 9.486, 8.28], [1.995, 9.582, 2.086], [2.144, 1.925, 8.871], [2.654, 9.698, 4.937]], "Si": [[3.934, 9.779, 5.933], [4.511, 2.128, 6.598], [9.423, 5.491, 9.568], [1.9, 3.617, 6.355], [1.976, 3.977, 3.354], [2.381, 2.9, 10.181], [7.124, 2.42, 2.941], [0.021, 7.084, 4.548], [4.578, 7.265, 4.466], [1.91, 5.866, 8.579], [2.07, 8.317, 4.315], [0.868, 8.222, 9.232], [1.266, 5.573, 0.949], [5.29, 5.158, 6.07], [5.858, 0.307, 1.548], [9.54, 3.888, 7.227], [8.4, 5.827, 5.296], [9.504, 4.377, 2.494], [8.354, 9.904, 2.98], [3.284, 0.734, 8.658], [6.583, 5.256, 8.779], [5.756, 7.836, 7.294], [6.824, 0.672, 5.353], [9.608, 10.236, 9.51], [6.473, 9.57, 9.744], [3.86, 8.246, 9.72], [0.254, 1.719, 1.755], [7.01, 3.461, 5.742], [3.006, 6.86, 2.009], [6.711, 4.356, 1.322], [8.547, 6.739, 2.141], [4.227, 2.523, 2.071], [0.338, 9.153, 2.033], [2.88, 0.328, 1.272], [5.35, 2.393, 9.683], [5.82, 7.432, 1.706]]}}, "run_times": ["melt and quench on the learned potential PET-MAD-S 1.6 (with VASP's single points, to correct its pressure), 6 runs (98 to 100 atoms): 4,771 to 10,368 s each on 4 vCPUs (AMD EPYC, Intel Xeon).", "r²SCAN+rVV10 relaxation in VASP, 6 runs (98 to 100 atoms): 170 to 352 s each on 16 vCPUs (AMD EPYC, Intel Xeon).", "r²SCAN response to a field in VASP, 4 runs (98 to 100 atoms): 615 to 1,773 s each on 16 vCPUs (AMD EPYC, Intel Xeon).", "r²SCAN+rVV10 force constants in VASP, 4 runs (98 to 100 atoms): 421 to 638 s each on 16 vCPUs (AMD EPYC, Intel Xeon).", "r²SCAN+rVV10 elastic constants in VASP, 6 runs (98 to 100 atoms): 502 to 1,326 s each on 16 vCPUs (AMD EPYC, Intel Xeon).", "HSE06 levels in VASP, 4 runs (98 to 100 atoms): 105 to 160 s each on 16 vCPUs (AMD EPYC).", "r²SCAN optical spectrum in VASP, 4 runs (98 to 100 atoms): 342 to 842 s each on 16 vCPUs (AMD EPYC, Intel Xeon)."]}